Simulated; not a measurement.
{"formula": "Ca10(CO3)(PO4)6", "space_group": "P1", "property": "band gap", "method": {"name": "HSE06, without phonons or spin–orbit coupling, but for the values that name the coupling", "program": "dft"}, "notes": ["Coordinates of k are in the reciprocal axes of the conventional cell."], "structure": {"cell": {"a": 6.854, "b": 9.375, "c": 9.631, "alpha": 61.23, "beta": 89.21, "gamma": 88.99}, "sites": [["Ca", "1a", 0, 0, 0], ["Ca", "1a", 0.0024, 0.7026, 0.5432], ["Ca", "1a", 0.0038, 0.4707, 0.2615], ["Ca", "1a", 0.2529, 0.0545, 0.6037], ["Ca", "1a", 0.2696, 0.393, 0.9205], ["Ca", "1a", 0.5121, 0.9667, 0.2779], ["Ca", "1a", 0.5136, 0.4456, 0.5399], ["Ca", "1a", 0.5204, 0.7418, 0.0041], ["Ca", "1a", 0.7461, 0.0631, 0.5784], ["Ca", "1a", 0.7724, 0.3968, 0.9435], ["C", "1a", 0.2687, 0.7244, 0.2621], ["P", "1a", 0.008, 0.0829, 0.2965], ["P", "1a", 0.0051, 0.3143, 0.639], ["P", "1a", 0.0192, 0.7489, 0.8642], ["P", "1a", 0.507, 0.1254, 0.8873], ["P", "1a", 0.5057, 0.3582, 0.2286], ["P", "1a", 0.511, 0.6925, 0.667], ["O", "1a", 0.0016, 0.1947, 0.1154], ["O", "1a", 0.0017, 0.3904, 0.7496], ["O", "1a", 0.025, 0.5626, 0.9298], ["O", "1a", 0.1116, 0.6596, 0.3394], ["O", "1a", 0.1896, 0.9716, 0.3502], ["O", "1a", 0.2053, 0.3321, 0.5589], ["O", "1a", 0.222, 0.8175, 0.8556], ["O", "1a", 0.26, 0.8265, 0.1165], ["O", "1a", 0.2981, 0.1345, 0.9403], ["O", "1a", 0.3196, 0.6164, 0.6518], ["O", "1a", 0.3262, 0.4722, 0.175], ["O", "1a", 0.4396, 0.6904, 0.326], ["O", "1a", 0.4984, 0.88, 0.5841], ["O", "1a", 0.5068, 0.2432, 0.4087], ["O", "1a", 0.516, 0.0612, 0.7663], ["O", "1a", 0.5083, 0.2583, 0.1382], ["O", "1a", 0.5501, 0.6158, 0.8473], ["O", "1a", 0.5785, 0.303, 0.8103], ["O", "1a", 0.6393, 0.014, 0.0287], ["O", "1a", 0.6759, 0.6399, 0.5913], ["O", "1a", 0.6887, 0.4666, 0.1744], ["O", "1a", 0.8287, 0.9712, 0.353], ["O", "1a", 0.8455, 0.3912, 0.5108], ["O", "1a", 0.8789, 0.7826, 0.9723], ["O", "1a", 0.9461, 0.8354, 0.6903], ["O", "1a", 0.9663, 0.1285, 0.7304], ["O", "1a", 1.0062, 0.1842, 0.3849]], "relaxed_in": "r²SCAN", "starting_structure": "a calculated one from the Materials Project"}, "values": {"band_gap_eV": 7.06, "gap_type": "indirect, but nearly direct", "valence_top_at": "zone-boundary point k = (0.5, 0, 0.5)", "conduction_bottom_at": "Γ", "least_direct_gap_eV": 7.08, "least_direct_gap_at": "Γ", "band_gap_with_spin_orbit_eV": 7.06}, "ground_state": {"method": "r²SCAN", "program": "dft", "energy_above_hull_meV_per_atom": 0, "band_gap_eV": 5.87, "magnetic_order": "none"}, "notes_on_the_results": {"notes": ["Spin–orbit coupling doesn't change the gap in r²SCAN on this structure, and so is taken not to change HSE06's."], "on_the_method": {"known_error": "In our tests on 19 crystals other than halides to which it gave over 6 eV, HSE06 missed the measured gap, mostly an edge of absorption, by 0.65 eV on average, and was usually too narrow."}}, "run_times": {"this_property": ["HSE06 single point with band energies (44 atoms, 12 k-points, bands at 6 k-points): 55 s on 16 vCPUs (AMD EPYC).", "r²SCAN+SOC single point with band energies (44 atoms, 24 k-points, with a search for the band edges over many further k-points): 3.0 min on 16 vCPUs (AMD EPYC).", "Together these used 62 vCPU-minutes.", "Of these, the runs added for a study of the band edges with spin–orbit coupling (methods run: r²SCAN+SOC) used 48 vCPU-minutes.", "A calculation may also rest on runs that weren't added for it."]}}